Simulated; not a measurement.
{"formula": "Mn2O(PO4)", "space_group": "Pnma", "property": "effective masses", "method": {"name": "r²SCAN+U without spin–orbit coupling or phonons, as the bare bands' conductivity masses, averaged over each edge's carriers at 300 K", "program": "The DFT code and BoltzTraP2 26.3.1"}, "notes": ["A carrier's mass is the harmonic mean over directions.", "The distance to the next band is the least at one k-point, among the states within 0.1 eV of the edge.", "The moments are held in their order, which a real crystal may have lost at 300 K. Another order, even of nearly the same energy, can halve or double a heavy mass.", "Values are capped at 50 mₑ. A heavier mass is only rough, and the interpolation's noise can make it far too light.", "These masses can depend strongly on the U, and with the same U two codes differed by a quarter in one of our tests. Real carriers in such a crystal may hop as small polarons, which are left out.", "The remaining notes are on the crystal's structure and ground state.", "In our tests on oxides, the gap in r²SCAN with a U missed measured ones by 0.5 eV on average, and was about as often too wide as too narrow.", "r²SCAN+U can choose the wrong magnetic order, or give one to a crystal that really has none."], "caution": "Some of these results are doubtful; see the notes after them.", "values": {"electron_mass_mₑ": 6.1, "electron_masses_by_direction_mₑ": {"along a": 3.1, "along b": 6.3, "along c": "over 50"}, "electron_density_of_states_mass_mₑ": 4.7, "effective_density_of_conduction_states_at_300_K_per_cm3": 2.6e+20, "distance_to_the_next_conduction_band_of_its_spin_eV": 0.01, "hole_mass_mₑ": 3.3, "hole_masses_by_direction_mₑ": {"along a": 2.0, "along b": 2.5, "along c": "over 50"}, "hole_density_of_states_mass_mₑ": 3.2, "effective_density_of_valence_states_at_300_K_per_cm3": 1.4e+20, "distance_to_the_next_valence_band_of_its_spin_eV": 0.09}, "structure": {"cell": {"a": 8.109, "b": 6.143, "c": 7.717}, "sites": [["Mn", "4a", 0, 0, 0], ["Mn", "4c", 0.1496, 0.25, 0.3796], ["P", "4c", 0.3184, 0.25, 0.8312], ["O", "4c", 0.048, 0.25, 0.1376], ["O", "4c", 0.3628, 0.25, 0.6358], ["O", "4c", 0.4733, 0.25, 0.9387], ["O", "8d", 0.2145, 0.0428, 0.865]], "relaxed_in": "r²SCAN+U (U = 1.7 eV on Mn)", "starting_structure": "a calculated one from the Materials Project"}, "ground_state": {"method": "r²SCAN+U", "program": "dft", "energy_above_hull_meV_per_atom": 4, "magnetic_order": "antiferromagnetic"}, "notes_on_the_results": {"notes": ["Electrons: 3.08 mₑ along a, 6.29 along b and 130 along c, with a harmonic mean of 6.11. Their density-of-states mass, with all bands and valleys, is 4.74 mₑ. At the edge's own wavevector, the next band of its spin lies 0.05 eV higher. Among the states within 0.1 eV of the edge, that vertical distance falls to about 0.01 eV.", "Holes: 2.01 mₑ along a, 2.53 along b and 230 along c, with a harmonic mean of 3.34. Their density-of-states mass, with all bands and valleys, is 3.19 mₑ. At the edge's own wavevector, the next band of its spin lies 0.18 eV lower. Among the states within 0.1 eV of the edge, that vertical distance falls to about 0.09 eV.", "The gap of these bands, 1.32 eV, is well under HSE06's, 2.54, but HSE06 can overstate the gaps of such compounds, so either may be the nearer.", "The magnetic cell is twice as large as the crystal's primitive cell. That folds the bands, so the next band can be the same one, brought from another wavevector."], "on_the_method": {"known_error": "We have no test on magnets or on bands as narrow as its electrons' and holes', whose masses depend strongly on the functional and the U, and whose real carriers often hop as small polarons."}}, "run_times": {"this_property": ["r²SCAN+U single point with band energies, 7 runs (64 atoms, 60 k-points, spin-polarised): from 2.0 min (bands at 24 k-points) to 10 min (bands at 160 k-points) on 16 vCPUs (AMD EPYC), summing to 48 min.", "BoltzTraP2, band interpolation and Boltzmann transport (64 atoms, 20 bands, 152 irreducible k-points): 5 s on 4 vCPUs (AMD EPYC).", "Together these used 13 vCPU-hours."]}}